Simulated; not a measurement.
{"material": "amorphous Ge₀.₆Sc₀.₄O₁.₈ on GaN", "family": "amorphous insulators on GaN and silicon carbide", "design": {"channel": "GaN", "host": "Ge", "guest": "Sc", "share": 0.4, "nitrogen": 0}, "what": "one periodic stack of amorphous Ge₀.₆Sc₀.₄O₁.₈ and GaN(0001), with two interfaces", "formula": "Ga120Sc16Ge24H18N120O81", "method": "Quenched from the melt with the learned potential PET-MAD, and partly relaxed in r²SCAN with the channel's inner planes held. The barriers use this stack's line-up, HSE06 edges for the channel, and dielectric-dependent PBE0 edges for the vibrating glass. The channel is two mirrored halves, whose backs are capped with hydrogen and face each other across a gap.", "check_against_measurements": {"summary": "Barriers for holes were compared with 18 photoemission values from three groups, mostly of simple oxides on GaN. A change of insulator within one group's values was 0.63 eV off, against 1.03 eV for predicting no change, but among the metal oxides alone it was hardly better than predicting no change. Barriers for electrons failed the same check (1.6 eV off, no better than no change), and oxynitrides, the interface's own dipole and the other properties are unchecked.", "properties": {"barrier for holes": {"bar": "missed, with an error in a change of 0.63 eV, where 0.5 was allowed and predicting no change gives 1.03", "least_change_taken_as_resolved": "0.65 eV"}}, "failed": {"barrier for electrons": "an error in a change of 1.63 eV, against a bar of 0.50 and 1.60 for predicting no change"}}, "known_limit": "Against 12 measured cases on GaN and SiC, ten of this method's conduction edges were within about 0.8 eV, as often high as low. MgO's was about 3 eV too low, and that of an oxide of Al and Ti 1.5 eV too high. So a change in the barrier for electrons between insulators was no better than predicting none.", "caveats": ["By our own rule, a cell is partly crystallised if its cations' strongest Bragg peak is over half a perfect crystal's. Glassy ones have 0.15 to 0.4 of it, and some lie between.", "The hybrid's gaps of these glasses can miss those of real films by about 2 eV either way. Silica's is 9.9 eV against a measured 8.9 (Afanas'ev and Stesmans, 2000), and MgO's barriers on GaN are 2.3 eV for holes and 0.1 for electrons, against a measured 1.2 and 2.8 (Supardan and colleagues, 2019)."], "quench_ps": 13.8, "partly_crystallised": false, "strongest_bragg_peak_of_the_cations": 0.262, "barriers_ev": {"electrons": 1.986, "holes": 0.969}, "r2scan_gap_at_one_k_point_ev": 2.176, "largest_force_left_ev_angstrom": 0.031, "structure_from_learned_potential": {"lattice_angstrom": [[9.567, 5.524, 0.0], [-9.567, 5.524, 0.0], [0.0, 0.0, 46.314]], "sites_fractional": [["Ga", 0.9992, 0.4999, 0.6055], ["Ga", 0.1643, 0.8286, 0.6064], ["Ga", 0.0058, 0.0012, 0.6044], ["Ga", 0.1655, 0.3307, 0.6081], ["Ga", 0.3364, 0.6652, 0.6076], ["Ga", 0.3343, 0.1618, 0.6069], ["Ga", 0.4927, 0.4888, 0.6055], ["Ga", 0.6718, 0.8354, 0.6044], ["Ga", 0.4968, 0.997, 0.6043], ["Ga", 0.6667, 0.3334, 0.6052], ["Ga", 0.8345, 0.6655, 0.6034], ["Ga", 0.8313, 0.1668, 0.6035], ["N", 0.1693, 0.6651, 0.5929], ["N", 0.3283, 0.9937, 0.5912], ["N", 0.1715, 0.1703, 0.5924], ["N", 0.329, 0.4966, 0.5925], ["N", 0.5031, 0.8305, 0.5923], ["N", 0.4983, 0.3267, 0.5911], ["N", 0.6621, 0.6618, 0.5932], ["N", 0.8373, 0.0015, 0.5911], ["N", 0.6638, 0.1654, 0.5913], ["N", 0.8341, 0.4993, 0.591], ["N", 0.0025, 0.833, 0.5911], ["N", 0.0009, 0.3338, 0.5925], ["Ga", 0.1676, 0.6669, 0.5503], ["Ga", 0.3321, 0.9994, 0.5496], ["Ga", 0.1684, 0.1683, 0.5502], ["Ga", 0.332, 0.4993, 0.5504], ["Ga", 0.4998, 0.8325, 0.5499], ["Ga", 0.4993, 0.3317, 0.5496], ["Ga", 0.6654, 0.6655, 0.5499], ["Ga", 0.8342, 0.0004, 0.5492], ["Ga", 0.6658, 0.1667, 0.5494], ["Ga", 0.8334, 0.4994, 0.5493], ["Ga", 0.0015, 0.8339, 0.5493], ["Ga", 0.0012, 0.3339, 0.55], ["N", 0.0, 0.5, 0.5359], ["N", 0.1667, 0.8333, 0.5359], ["N", 0.0, 0.0, 0.5359], ["N", 0.1667, 0.3333, 0.5359], ["N", 0.3333, 0.6667, 0.5359], ["N", 0.3333, 0.1667, 0.5359], ["N", 0.5, 0.5, 0.5359], ["N", 0.6667, 0.8333, 0.5359], ["N", 0.5, 0.0, 0.5359], ["N", 0.6667, 0.3333, 0.5359], ["N", 0.8333, 0.6667, 0.5359], ["N", 0.8333, 0.1667, 0.5359], ["Ga", 0.0, 0.5, 0.4937], ["Ga", 0.1667, 0.8333, 0.4937], ["Ga", 0.0, 0.0, 0.4937], ["Ga", 0.1667, 0.3333, 0.4937], ["Ga", 0.3333, 0.6667, 0.4937], ["Ga", 0.3333, 0.1667, 0.4937], ["Ga", 0.5, 0.5, 0.4937], ["Ga", 0.6667, 0.8333, 0.4937], ["Ga", 0.5, 0.0, 0.4937], ["Ga", 0.6667, 0.3333, 0.4937], ["Ga", 0.8333, 0.6667, 0.4937], ["Ga", 0.8333, 0.1667, 0.4937], ["N", 0.1667, 0.6667, 0.4798], ["N", 0.3333, 1.0, 0.4798], ["N", 0.1667, 0.1667, 0.4798], ["N", 0.3333, 0.5, 0.4798], ["N", 0.5, 0.8333, 0.4798], ["N", 0.5, 0.3333, 0.4798], ["N", 0.6667, 0.6667, 0.4798], ["N", 0.8333, 1.0, 0.4798], ["N", 0.6667, 0.1667, 0.4798], ["N", 0.8333, 0.5, 0.4798], ["N", 0.0, 0.8333, 0.4798], ["N", 1.0, 0.3333, 0.4798], ["Ga", 0.1667, 0.6667, 0.4376], ["Ga", 0.3333, 1.0, 0.4376], ["Ga", 0.1667, 0.1667, 0.4376], ["Ga", 0.3333, 0.5, 0.4376], ["Ga", 0.5, 0.8333, 0.4376], ["Ga", 0.5, 0.3333, 0.4376], ["Ga", 0.6667, 0.6667, 0.4376], ["Ga", 0.8333, 1.0, 0.4376], ["Ga", 0.6667, 0.1667, 0.4376], ["Ga", 0.8333, 0.5, 0.4376], ["Ga", 0.0, 0.8333, 0.4376], ["Ga", 1.0, 0.3333, 0.4376], ["N", 0.0, 0.5, 0.4238], ["N", 0.1667, 0.8333, 0.4238], ["N", 0.0, 0.0, 0.4238], ["N", 0.1667, 0.3333, 0.4238], ["N", 0.3333, 0.6667, 0.4238], ["N", 0.3333, 0.1667, 0.4238], ["N", 0.5, 0.5, 0.4238], ["N", 0.6667, 0.8333, 0.4238], ["N", 0.5, 0.0, 0.4238], ["N", 0.6667, 0.3333, 0.4238], ["N", 0.8333, 0.6667, 0.4238], ["N", 0.8333, 0.1667, 0.4238], ["Ga", 0.0, 0.5, 0.3815], ["Ga", 0.1667, 0.8333, 0.3815], ["Ga", 0.0, 0.0, 0.3815], ["Ga", 0.1667, 0.3333, 0.3815], ["Ga", 0.3333, 0.6667, 0.3815], ["Ga", 0.3333, 0.1667, 0.3815], ["Ga", 0.5, 0.5, 0.3815], ["Ga", 0.6667, 0.8333, 0.3815], ["Ga", 0.5, 0.0, 0.3815], ["Ga", 0.6667, 0.3333, 0.3815], ["Ga", 0.8333, 0.6667, 0.3815], ["Ga", 0.8333, 0.1667, 0.3815], ["N", 0.1667, 0.6667, 0.3677], ["N", 0.3333, 1.0, 0.3677], ["N", 0.1667, 0.1667, 0.3677], ["N", 0.3333, 0.5, 0.3677], ["N", 0.5, 0.8333, 0.3677], ["N", 0.5, 0.3333, 0.3677], ["N", 0.6667, 0.6667, 0.3677], ["N", 0.8333, 1.0, 0.3677], ["N", 0.6667, 0.1667, 0.3677], ["N", 0.8333, 0.5, 0.3677], ["N", 0.0, 0.8333, 0.3677], ["N", 1.0, 0.3333, 0.3677], ["H", 0.3333, 1.0, 0.3457], ["H", 0.1667, 0.1667, 0.3457], ["H", 0.3333, 0.5, 0.3457], ["H", 0.5, 0.8333, 0.3457], ["H", 0.6667, 0.6667, 0.3457], ["H", 0.6667, 0.1667, 0.3457], ["H", 0.8333, 0.5, 0.3457], ["H", 0.0, 0.8333, 0.3457], ["H", 1.0, 0.3333, 0.3457], ["Ga", 0.0003, 0.4978, 0.0009], ["Ga", 0.1669, 0.8321, 0.0031], ["Ga", 0.9991, 0.9981, 0.0], ["Ga", 0.1706, 0.333, 0.9993], ["Ga", 0.3347, 0.668, 0.003], ["Ga", 0.3307, 0.1658, 0.0018], ["Ga", 0.4989, 0.5046, 0.9996], ["Ga", 0.6617, 0.8315, 0.9982], ["Ga", 0.5007, 0.0014, 0.0001], ["Ga", 0.6609, 0.3309, 0.9994], ["Ga", 0.8306, 0.6635, 0.9998], ["Ga", 0.8337, 0.1665, 0.9984], ["N", 0.1648, 0.6636, 0.0153], ["N", 0.334, 0.9991, 0.0147], ["N", 0.1635, 0.1645, 0.0144], ["N", 0.3321, 0.4993, 0.0144], ["N", 0.5004, 0.8363, 0.0146], ["N", 0.4988, 0.3372, 0.014], ["N", 0.6668, 0.6688, 0.0135], ["N", 0.8301, 0.998, 0.0124], ["N", 0.669, 0.1688, 0.0134], ["N", 0.831, 0.4961, 0.013], ["N", 0.9974, 0.8306, 0.0141], ["N", 0.0015, 0.3309, 0.013], ["Ga", 0.1663, 0.6659, 0.057], ["Ga", 0.3342, 0.0001, 0.0566], ["Ga", 0.166, 0.1664, 0.0562], ["Ga", 0.3331, 0.4991, 0.0564], ["Ga", 0.501, 0.8345, 0.0564], ["Ga", 0.5004, 0.3345, 0.056], ["Ga", 0.6666, 0.6674, 0.0557], ["Ga", 0.8325, 0.9996, 0.0552], ["Ga", 0.6676, 0.1673, 0.0557], ["Ga", 0.8328, 0.4994, 0.0557], ["Ga", 0.9991, 0.8331, 0.0562], ["Ga", 0.0003, 0.3325, 0.0556], ["N", 0.0, 0.5, 0.0699], ["N", 0.1667, 0.8333, 0.0699], ["N", 0.0, 0.0, 0.0699], ["N", 0.1667, 0.3333, 0.0699], ["N", 0.3333, 0.6667, 0.0699], ["N", 0.3333, 0.1667, 0.0699], ["N", 0.5, 0.5, 0.0699], ["N", 0.6667, 0.8333, 0.0699], ["N", 0.5, 0.0, 0.0699], ["N", 0.6667, 0.3333, 0.0699], ["N", 0.8333, 0.6667, 0.0699], ["N", 0.8333, 0.1667, 0.0699], ["Ga", 0.0, 0.5, 0.1122], ["Ga", 0.1667, 0.8333, 0.1122], ["Ga", 0.0, 0.0, 0.1122], ["Ga", 0.1667, 0.3333, 0.1122], ["Ga", 0.3333, 0.6667, 0.1122], ["Ga", 0.3333, 0.1667, 0.1122], ["Ga", 0.5, 0.5, 0.1122], ["Ga", 0.6667, 0.8333, 0.1122], ["Ga", 0.5, 0.0, 0.1122], ["Ga", 0.6667, 0.3333, 0.1122], ["Ga", 0.8333, 0.6667, 0.1122], ["Ga", 0.8333, 0.1667, 0.1122], ["N", 0.1667, 0.6667, 0.126], ["N", 0.3333, 1.0, 0.126], ["N", 0.1667, 0.1667, 0.126], ["N", 0.3333, 0.5, 0.126], ["N", 0.5, 0.8333, 0.126], ["N", 0.5, 0.3333, 0.126], ["N", 0.6667, 0.6667, 0.126], ["N", 0.8333, 1.0, 0.126], ["N", 0.6667, 0.1667, 0.126], ["N", 0.8333, 0.5, 0.126], ["N", 0.0, 0.8333, 0.126], ["N", 1.0, 0.3333, 0.126], ["Ga", 0.1667, 0.6667, 0.1682], ["Ga", 0.3333, 1.0, 0.1682], ["Ga", 0.1667, 0.1667, 0.1682], ["Ga", 0.3333, 0.5, 0.1682], ["Ga", 0.5, 0.8333, 0.1682], ["Ga", 0.5, 0.3333, 0.1682], ["Ga", 0.6667, 0.6667, 0.1682], ["Ga", 0.8333, 1.0, 0.1682], ["Ga", 0.6667, 0.1667, 0.1682], ["Ga", 0.8333, 0.5, 0.1682], ["Ga", 0.0, 0.8333, 0.1682], ["Ga", 1.0, 0.3333, 0.1682], ["N", 0.0, 0.5, 0.1821], ["N", 0.1667, 0.8333, 0.1821], ["N", 0.0, 0.0, 0.1821], ["N", 0.1667, 0.3333, 0.1821], ["N", 0.3333, 0.6667, 0.1821], ["N", 0.3333, 0.1667, 0.1821], ["N", 0.5, 0.5, 0.1821], ["N", 0.6667, 0.8333, 0.1821], ["N", 0.5, 0.0, 0.1821], ["N", 0.6667, 0.3333, 0.1821], ["N", 0.8333, 0.6667, 0.1821], ["N", 0.8333, 0.1667, 0.1821], ["Ga", 0.0, 0.5, 0.2243], ["Ga", 0.1667, 0.8333, 0.2243], ["Ga", 0.0, 0.0, 0.2243], ["Ga", 0.1667, 0.3333, 0.2243], ["Ga", 0.3333, 0.6667, 0.2243], ["Ga", 0.3333, 0.1667, 0.2243], ["Ga", 0.5, 0.5, 0.2243], ["Ga", 0.6667, 0.8333, 0.2243], ["Ga", 0.5, 0.0, 0.2243], ["Ga", 0.6667, 0.3333, 0.2243], ["Ga", 0.8333, 0.6667, 0.2243], ["Ga", 0.8333, 0.1667, 0.2243], ["N", 0.1667, 0.6667, 0.2381], ["N", 0.3333, 1.0, 0.2381], ["N", 0.1667, 0.1667, 0.2381], ["N", 0.3333, 0.5, 0.2381], ["N", 0.5, 0.8333, 0.2381], ["N", 0.5, 0.3333, 0.2381], ["N", 0.6667, 0.6667, 0.2381], ["N", 0.8333, 1.0, 0.2381], ["N", 0.6667, 0.1667, 0.2381], ["N", 0.8333, 0.5, 0.2381], ["N", 0.0, 0.8333, 0.2381], ["N", 1.0, 0.3333, 0.2381], ["H", 0.3333, 1.0, 0.2602], ["H", 0.1667, 0.1667, 0.2602], ["H", 0.3333, 0.5, 0.2602], ["H", 0.5, 0.8333, 0.2602], ["H", 0.6667, 0.6667, 0.2602], ["H", 0.6667, 0.1667, 0.2602], ["H", 0.8333, 0.5, 0.2602], ["H", 0.0, 0.8333, 0.2602], ["H", 1.0, 0.3333, 0.2602], ["O", 0.0025, 0.0675, 0.8541], ["O", 0.381, 0.7464, 0.7087], ["Sc", 0.2009, 0.6906, 0.7339], ["O", 0.7881, 0.4515, 0.9098], ["O", 0.3501, 0.4811, 0.6941], ["Sc", 0.784, 0.2431, 0.7421], ["Ge", 0.0108, 0.4775, 0.8455], ["O", 0.8108, 0.983, 0.9134], ["O", 0.6327, 0.7635, 0.7605], ["O", 0.1443, 0.2433, 0.7543], ["Sc", 0.0978, 0.2453, 0.8714], ["O", 0.3774, 0.0012, 0.6967], ["O", 0.642, 0.6767, 0.9149], ["O", 0.8511, 0.3492, 0.8589], ["Ge", 0.3205, 0.6175, 0.6824], ["Sc", 0.6428, 0.9979, 0.9294], ["Ge", 0.1318, 0.6917, 0.8015], ["Ge", 0.4426, 0.7672, 0.8224], ["O", 1.0, 0.9852, 0.9601], ["O", 0.812, 0.1705, 0.6433], ["O", 0.1239, 0.2992, 0.6488], ["O", 0.3295, 0.676, 0.963], ["O", 0.9799, 0.3194, 0.7182], ["O", 0.1306, 0.6362, 0.8597], ["O", 0.2044, 0.5287, 0.7497], ["O", 0.4091, 0.0803, 0.8005], ["Ge", 0.7191, 0.3954, 0.6782], ["O", 0.2772, 0.6699, 0.8036], ["Sc", 0.319, 0.4784, 0.8343], ["O", 0.1368, 0.5648, 0.6892], ["O", 0.5705, 0.9101, 0.8037], ["O", 0.527, 0.4665, 0.7661], ["Sc", 0.9667, 0.3336, 0.6764], ["O", 0.8932, 0.8561, 0.6931], ["Ge", 0.7673, 0.0266, 0.666], ["O", 0.6385, 0.9635, 0.69], ["O", 0.1689, 0.6946, 0.9132], ["O", 0.1967, 0.1635, 0.6964], ["O", 0.1691, 0.807, 0.649], ["O", 0.7426, 0.8116, 0.8593], ["O", 0.3092, 0.112, 0.6456], ["Ge", 0.0888, 0.1402, 0.6668], ["O", 0.3055, 0.3355, 0.8588], ["Sc", 0.3814, 0.2185, 0.8821], ["Ge", 0.7867, 0.7597, 0.6649], ["Ge", 0.3146, 0.3705, 0.9313], ["O", 0.057, 0.9519, 0.7418], ["O", 0.3432, 0.5344, 0.9178], ["O", 0.9272, 0.8139, 0.9035], ["O", 0.7393, 0.395, 0.7536], ["Sc", 0.663, 0.5095, 0.9329], ["O", 0.1929, 0.2166, 0.9099], ["O", 0.4963, 0.5323, 0.9599], ["Sc", 0.8849, 0.3405, 0.9302], ["Sc", 0.5485, 0.3407, 0.7411], ["O", 0.8347, 0.6716, 0.7415], ["O", 0.8468, 0.9742, 0.7967], ["O", 0.7621, 0.2791, 0.6937], ["Ge", 0.0412, 0.6484, 0.6715], ["O", 0.762, 0.6547, 0.8004], ["O", 0.6212, 0.6466, 0.6776], ["O", 0.2775, 0.0551, 0.8568], ["O", 0.152, 0.801, 0.9634], ["Ge", 0.6076, 0.627, 0.7835], ["Sc", 0.9944, 0.8192, 0.9415], ["Ge", 0.7789, 0.8266, 0.8956], ["Sc", 0.8943, 0.9064, 0.831], ["O", 0.4682, 0.9702, 0.6427], ["O", 0.0251, 0.9996, 0.6437], ["O", 0.6328, 0.3231, 0.9588], ["O", 0.6605, 0.3628, 0.6435], ["O", 0.4254, 0.1006, 0.9107], ["O", 0.7088, 0.1864, 0.9074], ["O", 0.3344, 0.1588, 0.9629], ["Ge", 0.313, 0.9743, 0.8302], ["O", 0.8654, 0.5596, 0.6872], ["O", 0.5487, 0.1469, 0.744], ["O", 0.4643, 0.362, 0.9194], ["O", 0.8267, 0.655, 0.9598], ["O", 0.0025, 0.2927, 0.9081], ["O", 0.4022, 0.6634, 0.855], ["Ge", 0.4959, 0.6815, 0.9353], ["O", 0.3605, 0.6548, 0.6465], ["O", 0.0251, 0.5063, 0.9602], ["O", 0.4325, 0.4152, 0.6417], ["O", 0.9306, 0.3063, 0.7725], ["Ge", 0.1687, 0.1267, 0.7339], ["O", 0.99, 0.5008, 0.6456], ["Sc", 0.5077, 0.9535, 0.7186], ["O", 0.0659, 0.6799, 0.7663], ["Ge", 0.6978, 0.928, 0.7772], ["O", 0.7397, 0.8748, 0.6449], ["O", 0.973, 0.5415, 0.8128], ["O", 0.182, 0.314, 0.9596], ["Ge", 0.3382, 0.984, 0.661], ["O", 0.4837, 0.6214, 0.8088], ["Ge", 0.7136, 0.3155, 0.8829], ["Sc", 0.8514, 0.5713, 0.7749], ["O", 0.1072, 0.3905, 0.8405], ["O", 0.3425, 0.8805, 0.7526], ["O", 0.8628, 0.6938, 0.6423], ["Ge", 0.1775, 0.6651, 0.9485], ["O", 0.5727, 0.301, 0.8654], ["O", 0.5649, 0.3889, 0.6961], ["O", 0.8471, 0.1733, 0.9578], ["O", 0.6184, 0.8285, 0.9594], ["Ge", 0.9606, 0.7987, 0.7211], ["Ge", 0.4861, 0.4741, 0.6759], ["Ge", 0.3919, 0.0484, 0.7637], ["O", 0.4881, 0.8149, 0.9125], ["Ge", 0.4745, 0.1621, 0.9449], ["O", 0.1495, 0.8488, 0.8147], ["Ge", 0.0758, 0.3564, 0.7508], ["Sc", 0.3115, 0.7423, 0.8819], ["O", 0.0875, 0.7609, 0.7049], ["Sc", 0.0015, 0.1411, 0.934], ["O", 0.331, 0.1597, 0.7487], ["O", 0.519, 0.0368, 0.9604], ["O", 0.9321, 0.1178, 0.684], ["O", 0.3922, 0.8819, 0.845], ["O", 0.6942, 0.0301, 0.7492]]}, "structure_after_r2scan": {"lattice_angstrom": [[9.567, 5.524, 0.0], [-9.567, 5.524, 0.0], [0.0, 0.0, 46.314]], "sites_fractional": [["Ga", 0.0008, 0.502, 0.6061], ["Ga", 0.1659, 0.8301, 0.6069], ["Ga", 0.0065, 0.0026, 0.6042], ["Ga", 0.166, 0.3315, 0.6078], ["Ga", 0.3385, 0.6672, 0.6084], ["Ga", 0.3347, 0.1633, 0.6065], ["Ga", 0.4973, 0.4943, 0.6057], ["Ga", 0.6737, 0.8379, 0.6049], ["Ga", 0.4981, 0.9996, 0.6045], ["Ga", 0.6683, 0.3355, 0.6057], ["Ga", 0.8339, 0.6677, 0.6034], ["Ga", 0.8328, 0.1695, 0.6034], ["N", 0.1714, 0.6672, 0.5933], ["N", 0.3288, 0.9951, 0.5913], ["N", 0.1721, 0.1713, 0.592], ["N", 0.3311, 0.4983, 0.5931], ["N", 0.5044, 0.8329, 0.5927], ["N", 0.4996, 0.3296, 0.5916], ["N", 0.6636, 0.666, 0.5924], ["N", 0.8382, 0.0034, 0.5911], ["N", 0.6649, 0.1675, 0.5912], ["N", 0.8355, 0.5015, 0.5914], ["N", 0.0038, 0.834, 0.5913], ["N", 0.0026, 0.3363, 0.5924], ["Ga", 0.1679, 0.6672, 0.5506], ["Ga", 0.332, 0.9994, 0.5497], ["Ga", 0.1684, 0.1684, 0.55], ["Ga", 0.3323, 0.4996, 0.5507], ["Ga", 0.5001, 0.8328, 0.5502], ["Ga", 0.4996, 0.3322, 0.5499], ["Ga", 0.6655, 0.6662, 0.5497], ["Ga", 0.8341, 0.0005, 0.5492], ["Ga", 0.6659, 0.167, 0.5495], ["Ga", 0.8336, 0.4996, 0.5496], ["Ga", 0.0016, 0.8338, 0.5495], ["Ga", 0.0015, 0.3344, 0.55], ["N", 0.0, 0.5, 0.5359], ["N", 0.1667, 0.8333, 0.5359], ["N", 0.0, 0.0, 0.5359], ["N", 0.1667, 0.3333, 0.5359], ["N", 0.3333, 0.6667, 0.5359], ["N", 0.3333, 0.1667, 0.5359], ["N", 0.5, 0.5, 0.5359], ["N", 0.6667, 0.8333, 0.5359], ["N", 0.5, 0.0, 0.5359], ["N", 0.6667, 0.3333, 0.5359], ["N", 0.8333, 0.6667, 0.5359], ["N", 0.8333, 0.1667, 0.5359], ["Ga", 0.0, 0.5, 0.4937], ["Ga", 0.1667, 0.8333, 0.4937], ["Ga", 0.0, 0.0, 0.4937], ["Ga", 0.1667, 0.3333, 0.4937], ["Ga", 0.3333, 0.6667, 0.4937], ["Ga", 0.3333, 0.1667, 0.4937], ["Ga", 0.5, 0.5, 0.4937], ["Ga", 0.6667, 0.8333, 0.4937], ["Ga", 0.5, 0.0, 0.4937], ["Ga", 0.6667, 0.3333, 0.4937], ["Ga", 0.8333, 0.6667, 0.4937], ["Ga", 0.8333, 0.1667, 0.4937], ["N", 0.1667, 0.6667, 0.4798], ["N", 0.3333, 1.0, 0.4798], ["N", 0.1667, 0.1667, 0.4798], ["N", 0.3333, 0.5, 0.4798], ["N", 0.5, 0.8333, 0.4798], ["N", 0.5, 0.3333, 0.4798], ["N", 0.6667, 0.6667, 0.4798], ["N", 0.8333, 1.0, 0.4798], ["N", 0.6667, 0.1667, 0.4798], ["N", 0.8333, 0.5, 0.4798], ["N", 0.0, 0.8333, 0.4798], ["N", 1.0, 0.3333, 0.4798], ["Ga", 0.1667, 0.6667, 0.4376], ["Ga", 0.3333, 1.0, 0.4376], ["Ga", 0.1667, 0.1667, 0.4376], ["Ga", 0.3333, 0.5, 0.4376], ["Ga", 0.5, 0.8333, 0.4376], ["Ga", 0.5, 0.3333, 0.4376], ["Ga", 0.6667, 0.6667, 0.4376], ["Ga", 0.8333, 1.0, 0.4376], ["Ga", 0.6667, 0.1667, 0.4376], ["Ga", 0.8333, 0.5, 0.4376], ["Ga", 0.0, 0.8333, 0.4376], ["Ga", 1.0, 0.3333, 0.4376], ["N", 0.0, 0.5, 0.4238], ["N", 0.1667, 0.8333, 0.4238], ["N", 0.0, 0.0, 0.4238], ["N", 0.1667, 0.3333, 0.4238], ["N", 0.3333, 0.6667, 0.4238], ["N", 0.3333, 0.1667, 0.4238], ["N", 0.5, 0.5, 0.4238], ["N", 0.6667, 0.8333, 0.4238], ["N", 0.5, 0.0, 0.4238], ["N", 0.6667, 0.3333, 0.4238], ["N", 0.8333, 0.6667, 0.4238], ["N", 0.8333, 0.1667, 0.4238], ["Ga", 0.0, 0.5, 0.3815], ["Ga", 0.1667, 0.8333, 0.3815], ["Ga", 0.0, 0.0, 0.3815], ["Ga", 0.1667, 0.3333, 0.3815], ["Ga", 0.3333, 0.6667, 0.3815], ["Ga", 0.3333, 0.1667, 0.3815], ["Ga", 0.5, 0.5, 0.3815], ["Ga", 0.6667, 0.8333, 0.3815], ["Ga", 0.5, 0.0, 0.3815], ["Ga", 0.6667, 0.3333, 0.3815], ["Ga", 0.8333, 0.6667, 0.3815], ["Ga", 0.8333, 0.1667, 0.3815], ["N", 0.1667, 0.6667, 0.3677], ["N", 0.3333, 1.0, 0.3677], ["N", 0.1667, 0.1667, 0.3677], ["N", 0.3333, 0.5, 0.3677], ["N", 0.5, 0.8333, 0.3677], ["N", 0.5, 0.3333, 0.3677], ["N", 0.6667, 0.6667, 0.3677], ["N", 0.8333, 1.0, 0.3677], ["N", 0.6667, 0.1667, 0.3677], ["N", 0.8333, 0.5, 0.3677], ["N", 0.0, 0.8333, 0.3677], ["N", 1.0, 0.3333, 0.3677], ["H", 0.3333, 1.0, 0.3457], ["H", 0.1667, 0.1667, 0.3457], ["H", 0.3333, 0.5, 0.3457], ["H", 0.5, 0.8333, 0.3457], ["H", 0.6667, 0.6667, 0.3457], ["H", 0.6667, 0.1667, 0.3457], ["H", 0.8333, 0.5, 0.3457], ["H", 0.0, 0.8333, 0.3457], ["H", 1.0, 0.3333, 0.3457], ["Ga", 0.0001, 0.4983, 0.0009], ["Ga", 0.1668, 0.8326, 0.0025], ["Ga", 0.9989, 0.9988, 0.9998], ["Ga", 0.1705, 0.3336, 0.9993], ["Ga", 0.3343, 0.6686, 0.0027], ["Ga", 0.3304, 0.1664, 0.0017], ["Ga", 0.4987, 0.505, 0.9995], ["Ga", 0.661, 0.832, 0.998], ["Ga", 0.5007, 0.0021, 0.9999], ["Ga", 0.6606, 0.3315, 0.9994], ["Ga", 0.83, 0.6642, 0.9998], ["Ga", 0.8336, 0.1672, 0.9982], ["N", 0.1646, 0.6644, 0.0152], ["N", 0.3336, 0.9993, 0.0145], ["N", 0.1634, 0.165, 0.0144], ["N", 0.3321, 0.5003, 0.0144], ["N", 0.4999, 0.8368, 0.0145], ["N", 0.4985, 0.3376, 0.014], ["N", 0.6665, 0.6697, 0.0135], ["N", 0.8299, 0.9986, 0.0123], ["N", 0.6688, 0.1694, 0.0134], ["N", 0.831, 0.4968, 0.0129], ["N", 0.9978, 0.8314, 0.0139], ["N", 0.0015, 0.3317, 0.013], ["Ga", 0.1663, 0.6661, 0.0568], ["Ga", 0.3341, 0.0, 0.0564], ["Ga", 0.166, 0.1665, 0.0561], ["Ga", 0.3331, 0.4993, 0.0562], ["Ga", 0.5008, 0.8346, 0.0562], ["Ga", 0.5003, 0.3346, 0.0559], ["Ga", 0.6665, 0.6675, 0.0556], ["Ga", 0.8323, 0.9996, 0.0551], ["Ga", 0.6675, 0.1674, 0.0556], ["Ga", 0.8327, 0.4994, 0.0556], ["Ga", 0.9992, 0.8332, 0.056], ["Ga", 0.0002, 0.3325, 0.0555], ["N", 0.0, 0.5, 0.0699], ["N", 0.1667, 0.8333, 0.0699], ["N", 0.0, 0.0, 0.0699], ["N", 0.1667, 0.3333, 0.0699], ["N", 0.3333, 0.6667, 0.0699], ["N", 0.3333, 0.1667, 0.0699], ["N", 0.5, 0.5, 0.0699], ["N", 0.6667, 0.8333, 0.0699], ["N", 0.5, 0.0, 0.0699], ["N", 0.6667, 0.3333, 0.0699], ["N", 0.8333, 0.6667, 0.0699], ["N", 0.8333, 0.1667, 0.0699], ["Ga", 0.0, 0.5, 0.1122], ["Ga", 0.1667, 0.8333, 0.1122], ["Ga", 0.0, 0.0, 0.1122], ["Ga", 0.1667, 0.3333, 0.1122], ["Ga", 0.3333, 0.6667, 0.1122], ["Ga", 0.3333, 0.1667, 0.1122], ["Ga", 0.5, 0.5, 0.1122], ["Ga", 0.6667, 0.8333, 0.1122], ["Ga", 0.5, 0.0, 0.1122], ["Ga", 0.6667, 0.3333, 0.1122], ["Ga", 0.8333, 0.6667, 0.1122], ["Ga", 0.8333, 0.1667, 0.1122], ["N", 0.1667, 0.6667, 0.126], ["N", 0.3333, 1.0, 0.126], ["N", 0.1667, 0.1667, 0.126], ["N", 0.3333, 0.5, 0.126], ["N", 0.5, 0.8333, 0.126], ["N", 0.5, 0.3333, 0.126], ["N", 0.6667, 0.6667, 0.126], ["N", 0.8333, 1.0, 0.126], ["N", 0.6667, 0.1667, 0.126], ["N", 0.8333, 0.5, 0.126], ["N", 0.0, 0.8333, 0.126], ["N", 1.0, 0.3333, 0.126], ["Ga", 0.1667, 0.6667, 0.1682], ["Ga", 0.3333, 1.0, 0.1682], ["Ga", 0.1667, 0.1667, 0.1682], ["Ga", 0.3333, 0.5, 0.1682], ["Ga", 0.5, 0.8333, 0.1682], ["Ga", 0.5, 0.3333, 0.1682], ["Ga", 0.6667, 0.6667, 0.1682], ["Ga", 0.8333, 1.0, 0.1682], ["Ga", 0.6667, 0.1667, 0.1682], ["Ga", 0.8333, 0.5, 0.1682], ["Ga", 0.0, 0.8333, 0.1682], ["Ga", 1.0, 0.3333, 0.1682], ["N", 0.0, 0.5, 0.1821], ["N", 0.1667, 0.8333, 0.1821], ["N", 0.0, 0.0, 0.1821], ["N", 0.1667, 0.3333, 0.1821], ["N", 0.3333, 0.6667, 0.1821], ["N", 0.3333, 0.1667, 0.1821], ["N", 0.5, 0.5, 0.1821], ["N", 0.6667, 0.8333, 0.1821], ["N", 0.5, 0.0, 0.1821], ["N", 0.6667, 0.3333, 0.1821], ["N", 0.8333, 0.6667, 0.1821], ["N", 0.8333, 0.1667, 0.1821], ["Ga", 0.0, 0.5, 0.2243], ["Ga", 0.1667, 0.8333, 0.2243], ["Ga", 0.0, 0.0, 0.2243], ["Ga", 0.1667, 0.3333, 0.2243], ["Ga", 0.3333, 0.6667, 0.2243], ["Ga", 0.3333, 0.1667, 0.2243], ["Ga", 0.5, 0.5, 0.2243], ["Ga", 0.6667, 0.8333, 0.2243], ["Ga", 0.5, 0.0, 0.2243], ["Ga", 0.6667, 0.3333, 0.2243], ["Ga", 0.8333, 0.6667, 0.2243], ["Ga", 0.8333, 0.1667, 0.2243], ["N", 0.1667, 0.6667, 0.2381], ["N", 0.3333, 1.0, 0.2381], ["N", 0.1667, 0.1667, 0.2381], ["N", 0.3333, 0.5, 0.2381], ["N", 0.5, 0.8333, 0.2381], ["N", 0.5, 0.3333, 0.2381], ["N", 0.6667, 0.6667, 0.2381], ["N", 0.8333, 1.0, 0.2381], ["N", 0.6667, 0.1667, 0.2381], ["N", 0.8333, 0.5, 0.2381], ["N", 0.0, 0.8333, 0.2381], ["N", 1.0, 0.3333, 0.2381], ["H", 0.3333, 1.0, 0.2602], ["H", 0.1667, 0.1667, 0.2602], ["H", 0.3333, 0.5, 0.2602], ["H", 0.5, 0.8333, 0.2602], ["H", 0.6667, 0.6667, 0.2602], ["H", 0.6667, 0.1667, 0.2602], ["H", 0.8333, 0.5, 0.2602], ["H", 0.0, 0.8333, 0.2602], ["H", 1.0, 0.3333, 0.2602], ["O", 0.0027, 0.0687, 0.8547], ["O", 0.3884, 0.7591, 0.7094], ["Sc", 0.2122, 0.701, 0.7367], ["O", 0.7846, 0.4536, 0.9102], ["O", 0.3649, 0.4947, 0.695], ["Sc", 0.7997, 0.2521, 0.742], ["Ge", 0.0127, 0.4867, 0.846], ["O", 0.8086, 0.9842, 0.9133], ["O", 0.6373, 0.7703, 0.7621], ["O", 0.1597, 0.2529, 0.7548], ["Sc", 0.0964, 0.2475, 0.8713], ["O", 0.3841, 0.016, 0.6972], ["O", 0.6393, 0.6788, 0.9146], ["O", 0.8569, 0.3583, 0.8605], ["Ge", 0.3317, 0.6288, 0.6834], ["Sc", 0.6414, 0.0001, 0.929], ["Ge", 0.1312, 0.6979, 0.8033], ["Ge", 0.443, 0.7757, 0.8222], ["O", 0.9983, 0.9855, 0.9601], ["O", 0.8208, 0.1782, 0.6429], ["O", 0.1323, 0.3012, 0.6485], ["O", 0.3277, 0.6767, 0.9628], ["O", 0.9961, 0.3235, 0.7182], ["O", 0.1338, 0.6539, 0.8569], ["O", 0.2168, 0.5364, 0.7503], ["O", 0.4087, 0.0948, 0.8013], ["Ge", 0.7329, 0.4048, 0.6781], ["O", 0.2805, 0.6809, 0.8028], ["Sc", 0.3237, 0.4859, 0.8354], ["O", 0.1469, 0.5689, 0.6897], ["O", 0.5695, 0.918, 0.8031], ["O", 0.5869, 0.4882, 0.7719], ["Sc", 0.9789, 0.3403, 0.6768], ["O", 0.9201, 0.8695, 0.6923], ["Ge", 0.7728, 0.0358, 0.6659], ["O", 0.6437, 0.9798, 0.6897], ["O", 0.1644, 0.6854, 0.9122], ["O", 0.2041, 0.1714, 0.6962], ["O", 0.1722, 0.813, 0.6498], ["O", 0.7391, 0.8162, 0.8591], ["O", 0.3073, 0.1181, 0.6455], ["Ge", 0.0943, 0.1414, 0.6666], ["O", 0.307, 0.34, 0.8591], ["Sc", 0.3816, 0.2225, 0.8821], ["Ge", 0.7971, 0.7725, 0.6663], ["Ge", 0.3136, 0.3713, 0.9315], ["O", 0.08, 0.9638, 0.7421], ["O", 0.3426, 0.5346, 0.9179], ["O", 0.9226, 0.8121, 0.9034], ["O", 0.7678, 0.4136, 0.7504], ["Sc", 0.6617, 0.5128, 0.9329], ["O", 0.1921, 0.2186, 0.9099], ["O", 0.4959, 0.5334, 0.96], ["Sc", 0.8845, 0.3423, 0.9301], ["Sc", 0.5739, 0.3588, 0.7422], ["O", 0.8463, 0.6915, 0.7424], ["O", 0.8485, 0.9894, 0.7974], ["O", 0.7787, 0.2912, 0.6941], ["Ge", 0.0546, 0.654, 0.6727], ["O", 0.7897, 0.6956, 0.8038], ["O", 0.6399, 0.67, 0.6841], ["O", 0.2742, 0.057, 0.8578], ["O", 0.1496, 0.7996, 0.9627], ["Ge", 0.6279, 0.6482, 0.7874], ["Sc", 0.9913, 0.8193, 0.9412], ["Ge", 0.7769, 0.8287, 0.8951], ["Sc", 0.892, 0.9088, 0.8304], ["O", 0.4718, 0.9817, 0.643], ["O", 0.0232, 0.0004, 0.6434], ["O", 0.632, 0.3251, 0.959], ["O", 0.6668, 0.3522, 0.6444], ["O", 0.4268, 0.1028, 0.9106], ["O", 0.7087, 0.1894, 0.9074], ["O", 0.3337, 0.1588, 0.9628], ["Ge", 0.3126, 0.9832, 0.8303], ["O", 0.8774, 0.5711, 0.6867], ["O", 0.5649, 0.1644, 0.7462], ["O", 0.4636, 0.3626, 0.9196], ["O", 0.8247, 0.6563, 0.9599], ["O", 0.0009, 0.2927, 0.9082], ["O", 0.4014, 0.6735, 0.8552], ["Ge", 0.4942, 0.6832, 0.935], ["O", 0.3691, 0.6663, 0.6474], ["O", 0.0233, 0.5061, 0.9602], ["O", 0.467, 0.445, 0.6434], ["O", 0.9429, 0.3097, 0.7726], ["Ge", 0.1845, 0.139, 0.7337], ["O", 0.0002, 0.5068, 0.6461], ["Sc", 0.5151, 0.966, 0.719], ["O", 0.0696, 0.6855, 0.7673], ["Ge", 0.7003, 0.9376, 0.7775], ["O", 0.7404, 0.8795, 0.6457], ["O", 0.9705, 0.5445, 0.813], ["O", 0.1812, 0.315, 0.9597], ["Ge", 0.3432, 0.9953, 0.6616], ["O", 0.4893, 0.6287, 0.8098], ["Ge", 0.7132, 0.319, 0.8831], ["Sc", 0.8515, 0.5835, 0.7754], ["O", 0.1127, 0.403, 0.842], ["O", 0.3531, 0.8979, 0.753], ["O", 0.8447, 0.687, 0.6422], ["Ge", 0.1753, 0.6634, 0.9478], ["O", 0.573, 0.3025, 0.865], ["O", 0.5834, 0.4047, 0.697], ["O", 0.8476, 0.1754, 0.9578], ["O", 0.6166, 0.8294, 0.9593], ["Ge", 0.9784, 0.8106, 0.7218], ["Ge", 0.5089, 0.4979, 0.6782], ["Ge", 0.4034, 0.0655, 0.7644], ["O", 0.4841, 0.8169, 0.9125], ["Ge", 0.4752, 0.1647, 0.9448], ["O", 0.1511, 0.8586, 0.8143], ["Ge", 0.0893, 0.364, 0.7512], ["Sc", 0.3125, 0.7543, 0.8814], ["O", 0.1003, 0.7642, 0.7066], ["Sc", 0.9999, 0.1416, 0.9337], ["O", 0.35, 0.1799, 0.748], ["O", 0.5189, 0.0383, 0.9603], ["O", 0.9378, 0.1213, 0.6838], ["O", 0.3946, 0.8924, 0.8445], ["O", 0.6986, 0.0356, 0.7485]]}, "definitions": "The barrier for holes is the channel's valence edge less the insulator's, and that for electrons is the insulator's conduction edge less the channel's. By our own rule, the glass's valence edge passes over one filled level for every 20 anions, which in oxides usually puts it 0.2 to 0.7 eV under the highest, and with nitrogen can put it further. Its conduction edge passes over up to as many empty levels that are spread over fewer than ten atoms.", "run_times": ["r²SCAN and HSE06 on the channel's crystal (4 atoms): 11 s on 16 vCPUs (Intel Xeon).", "melt, quench and vibrations of the glass with PET-MAD, 6 runs (112 atoms): 1,187 to 1,273 s each on 4 vCPUs (Intel Xeon).", "r²SCAN relaxation of the glass in the DFT code, 6 runs (112 atoms): 120 to 561 s each on 16 vCPUs (AMD EPYC).", "levels of the glass in the DFT code, once with HSE06 and twice with dielectric-dependent PBE0, 6 runs (112 atoms): 342 to 912 s each on 16 vCPUs (AMD EPYC, Intel Xeon).", "melt and quench of the insulator on the channel with PET-MAD, 10 runs (289 atoms): 806 to 1,917 s each on 16 vCPUs (AMD EPYC, Intel Xeon).", "r²SCAN relaxation of the stack in the DFT code, 10 runs (379 atoms): 399 to 1,621 s each on 16 vCPUs (AMD EPYC, Intel Xeon)."]}